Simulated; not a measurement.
{"formula": "Ba4SnP", "space_group": "P4/mmm", "property": "magnetic moments under pressure", "method": {"name": "r²SCAN, from cells of slightly less and more volume with the shape and atoms relaxed, at 0 K", "program": "dft", "known_error": "In our tests of r²SCAN on three strongly magnetic metals, the net moment's fall with pressure was within 12% of the measured one in two of them, but three times too small in YFe₂, and in 29 crystals whose d ln m/d ln V was 1 or more, another meta-GGA found no magnetic order in half, and typically differed by a factor of two in the rest."}, "notes": ["The values leave out spin–orbit coupling."], "caution": "The crystal's structure or ground state is in some doubt; see the notes after the results.", "structure": {"cell": {"a": 5.671, "c": 8.057}, "sites": [["Ba", "4i", 0, 0.5, 0.2682], ["Sn", "1a", 0, 0, 0], ["P", "1d", 0.5, 0.5, 0.5]], "relaxed_in": "r²SCAN", "starting_structure": "a guess, made by putting other elements into a known structure and scaling its cell"}, "values": {"log_moment_slope_with_log_volume": 0.15, "hydrostatic_bulk_modulus_GPa": 25.6}, "ground_state": {"method": "r²SCAN", "program": "dft", "energy_above_hull_meV_per_atom": 32, "magnetic_order": "ferromagnetic", "kind_of_order_is_decided_in_this_method": false}, "notes_on_the_results": {"notes": ["With 2% less and more volume (steps of 0.02 in ln V), and the shape and atoms relaxed, in the same magnetic order, the pressure changes by +0.53 and −0.49 GPa, which is a bulk modulus of 25.6 GPa. Each 1% of volume changes a by 0.34% and c by 0.32%.", "The integral of the spin density's size, which is 0.16 μB per atom, changes by −0.34% when squeezed and by +0.26% when stretched, so d ln m/d ln V is 0.15. The net moment changes by −0.002 and +0.001 μB per formula unit.", "The remaining notes are on the crystal's structure and ground state.", "The magnetic order is undecided, since a rougher run with opposed spins, which are slight within the atomic spheres, ended near or below parallel spins and wasn't followed up. DFT often gives a metal weak moments that the real one lacks, so this one's may not be real."]}, "run_times": {"this_property": ["r²SCAN relaxation in a fixed cell, 5 runs (6 atoms, 360 k-points, spin-polarised): from 11 s (1 step) to 16 s (3 steps) on 16 vCPUs, summing to 64 s."]}}